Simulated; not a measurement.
{"formula": "TlHBr", "space_group": "Immm", "property": "relaxed structure and formation energy", "method": {"name": "r²SCAN+rVV10", "program": "our DFT code", "known_error": "On layered crystals in our tests, it missed measured formation enthalpies by 0.08 eV per atom and volumes by 1.9% on average. Its competing phases and elements may have used any of our builds. Put on one zero, their energies agreed within 0.13 meV per atom in nine of ten, but about one magnetic run in fifty ended in another state."}, "notes": ["A learned potential took the relaxation's first steps, and DFT finished it. No distortion of lower symmetry was looked for, except any that an order of spins or orbitals brings, so the crystal may be unstable against one.", "The values with spin–orbit coupling rest on a further run, with no atom moved. All the others leave it out. In our tests on six compounds, our DFT code and VASP differed by 0.01 eV per atom on average in the coupling's effect on the formation energy.", "The hull is built from a list of measured and predicted phases of these elements, in the same method. Most of those were relaxed by a learned potential and then loosely by DFT, which in a few left the potential's cell as it was.", "Without spin–orbit coupling, which lowers free atoms of Tl, Pb, Bi and Po, the cohesive energy is too high.", "The formation energy leaves out zero-point energy, which matters with so much hydrogen.", "The formation energy is relative to hcp Tl, H₂ molecules and solid Br₂.", "Our list of phases has no other structure of this formula, so none was compared.", "Without spin–orbit coupling, the gap in r²SCAN+rVV10 of a halide of Tl or Pb is typically about 10% too narrow.", "With spin–orbit coupling a gap in r²SCAN+rVV10 is usually too narrow, so it needn't be nearer the real one than the gap without."], "structure": {"cell": {"a": 4.522, "b": 4.714, "c": 15.287}, "sites": [["Tl", "4i", 0, 0, 0.3631], ["H", "4e", 0.4172, 0, 0], ["Br", "4i", 0, 0, 0.1625]], "relaxed_in": "r²SCAN+rVV10", "before_relaxation": {"source": "a calculated one from the Alexandria database", "space_group": "Immm", "cell": {"a": 4.692, "b": 4.706, "c": 16.809}, "sites": [["Tl", "4i", 0, 0, 0.3497], ["H", "4e", 0.4196, 0, 0], ["Br", "4i", 0, 0, 0.1634]]}}, "values": {"formation_energy_eV_per_atom": -0.586, "energy_above_hull_meV_per_atom": 51, "cohesive_energy_eV_per_atom": 2.64, "band_gap_eV": 2.71, "gap_is_direct": false, "least_direct_gap_eV": 2.84, "density_g_per_cm3": 5.81, "volume_Å3_per_atom": 27.16, "magnetic_order": "none", "formation_energy_with_spin_orbit_eV_per_atom": -0.531, "band_gap_with_spin_orbit_eV": 2.51, "least_direct_gap_with_spin_orbit_eV": 2.64, "dimensions_of_bonding": 2, "is_polar": false, "nearest_neighbours_Å": {"H–H": 0.75, "Tl–Br": 3.07}, "neighbours": {"Tl": "5 Br (1 at 3.07 and 4 at 3.29 Å)", "H": "1 H at 0.75 Å", "Br": "5 Tl (1 at 3.07 and 4 at 3.29 Å)"}, "lowest_mixture_of_other_formulas": [{"formula": "TlBr", "space_group": "Pm-3m", "share_of_atoms": 0.667, "formation_energy_eV_per_atom": -0.954, "structure_is_from": "the Materials Project"}, {"formula": "H2", "space_group": "I4/mmm", "share_of_atoms": 0.333, "formation_energy_eV_per_atom": -0.004, "structure_is_from": "the Materials Project"}], "energy_above_that_mixture_meV_per_atom": 51}, "notes_on_the_results": {"notes": ["Through its 5 Br, Tl shares edges with 8 Tl, and corners with 4 Tl (Tl–Br–Tl 166°).", "The strongest bonds, judged by their lengths, form layers and separate H₂ groups, and the shortest contact between those is H–Br at 3.12 Å.", "No moments survive from a start with parallel spins.", "The band gap is indirect, from a point near k = (0, 0.52, 0) to a point near k = (0.46, 0, 0). The least direct gap lies at a point near k = (0.48, 0, 0). Here k is in the reciprocal axes of the conventional cell."]}, "run_times": {"relaxation_and_ground_state": ["The learned potential PET-MAD, first guess at the structure, which DFT may not use (6 atoms): 12 s on 4 vCPUs (Intel Xeon).", "Our DFT code, r²SCAN+rVV10 single point, 2 runs (6 atoms): 5 s (36 k-points) and 8 s (64 k-points, spin-polarised) on 4 vCPUs (Intel Xeon).", "Our DFT code, r²SCAN+rVV10 relaxation, 2 runs (6 atoms, 64 k-points): 7 s (2 steps) and 14 s (8 steps) on 4 vCPUs (Intel Xeon).", "Our DFT code, r²SCAN+rVV10 relaxation (6 atoms, 240 k-points, 6 steps): 5 s on 16 vCPUs (Intel Xeon).", "Our DFT code, r²SCAN+rVV10 single point with band energies, 4 runs (6 atoms, 64 k-points): from 6 s (bands at 7 k-points) to 16 s (bands at 80 k-points) on 4 vCPUs (Intel Xeon), summing to 35 s.", "Our DFT code, r²SCAN+rVV10+SOC single point with band energies (6 atoms, 36 k-points, bands at 11 k-points): 9 s on 4 vCPUs (Intel Xeon).", "Our DFT code, r²SCAN+rVV10+SOC single point with band energies (6 atoms, 36 k-points, with a search for the band edges over many further k-points): 4 s on 16 vCPUs (Intel Xeon).", "Together these used 8.4 vCPU-minutes."]}}